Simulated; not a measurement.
{"formula": "Hf3TiO8", "space_group": "P-1", "property": "point defect", "of": {"defect": "Cl on O's site", "site": ["O", "2i", 0.426, 0.6567, 0.9168]}, "method": {"name": "r²SCAN supercell at one k-point, searched from several starting structures in PBEsol, corrected for its size, and set against HSE06's band edges, with the energies of the states that are stable or nearly so from a larger supercell of 192 atoms", "program": "VASP 6.6.1, with our DFT code for the band edges and the permittivity, and pydefect 0.10.1 for the correction", "known_error": "Twenty donors' levels were 0.15 eV from measured ones on average, but the seven deeper than 0.1 eV were 0.4 off and the worst 1.4; formation energies were 0.5 eV off for Schottky and Frenkel pairs, nearly all in halides, and a like calculation of neutral oxygen vacancies was 0.8 eV off; those tests had no larger supercell."}, "notes": ["Only the nearest neighbours are listed, so longer bonds may be left out. An element's sites are numbered in the order in which the structure lists them. In such a compound of Ti, HSE06's gap may be too wide as well as too narrow, and the levels' depths err with it. The edges' error also passes into the formation energies of charged states, and of those with a shallow or localised carrier.", "The remaining notes are on the crystal's structure and ground state.", "In a wide-gap oxide of Ti, V, Nb, Ta, Mo or W, the gap in r²SCAN is typically 0 to 15% below the measured edge of absorption, by our tests."], "caution": "Some of these results are doubtful; see the notes after them.", "values": {"host_band_gap_eV": 4.59, "stable_charges": [1, 0], "further_charges_may_be_stable": true, "transition_levels": [{"charges": "+1/0", "above_valence_band_eV": 3.68, "below_conduction_band_eV": 0.9, "kind": "electron localised at the defect"}], "formation_energy_with_fermi_level_at_valence_band_top_eV": {"+1": -0.9, "0": 2.78}, "formation_energy_with_fermi_level_in_mid_gap_eV": 1.39, "growth_for_these_energies": {"favours_the_defect": "most", "chemical_potentials_from_elements_at_0_K_eV": {"Cl": -1.9, "O": -4.0}, "in_equilibrium_with": ["the phases into which the crystal would decompose, in its place", "solid TiO₂ from the Materials Project", "solid TiOCl from our own calculations"]}, "unpaired_electrons": {"+1": 0, "0": 1}, "capture_of_a_carrier": {"charge_before": 0, "captures": "hole", "zero_phonon_line_eV": 3.68, "relaxation_energy_eV": 0.77, "mean_phonon_energy_meV": 75, "huang_rhys_factor": 10.2, "classical_barrier_to_nonradiative_capture_eV": 2.76, "emission_peak_if_radiative_eV": 2.91, "emission_width_at_300_K_eV": 0.6}}, "structure": {"cell": {"a": 5.044, "b": 5.26, "c": 10.203, "alpha": 90.66, "beta": 90.83, "gamma": 99.17}, "sites": [["Hf", "2i", 0.2154, 0.2859, 0.4804], ["Hf", "2i", 0.2183, 0.2916, 0.9786], ["Hf", "2i", 0.2201, 0.794, 0.7704], ["Ti", "2i", 0.2484, 0.7938, 0.2731], ["O", "2i", 0.0391, 0.0346, 0.6243], ["O", "2i", 0.0505, 0.0217, 0.1219], ["O", "2i", 0.0613, 0.533, 0.6248], ["O", "2i", 0.0633, 0.5293, 0.1342], ["O", "2i", 0.4273, 0.6471, 0.407], ["O", "2i", 0.426, 0.6567, 0.9168], ["O", "2i", 0.4337, 0.137, 0.3383], ["O", "2i", 0.4449, 0.16, 0.8323]], "relaxed_in": "r²SCAN", "starting_structure": "an ordered model of a disordered alloy, made by putting other elements into a structure from the Materials Project or the Crystallography Open Database and relaxing it with the learned potential PET-OMat"}, "ground_state": {"method": "r²SCAN", "program": "our DFT code", "energy_above_hull_meV_per_atom": 27, "magnetic_order": "none"}, "notes_on_the_results": {"notes": ["Charges from +1 to −1 were calculated, in a supercell of 96 atoms whose images lie 10.5 Å apart. There, at one mean-value k-point, away from Γ, VASP relaxed 42 defect structures with PBEsol, and then, with r²SCAN, the best at each charge that the defect held. A relaxation stops, often at its first step in the second functional, once it is predicted to gain under 4 meV more in the first or 8 meV in the second, and that gain is counted. One that runs out of steps may have up to 50 meV left. The size correction (after Kumagai and Oba) uses a static permittivity of 18 to 30 by axis. Each of three sites of O had its own search through the charges. The numbers here are for the site O6, on which the defect costs least in r²SCAN, to within 0.05 eV, at a charge of 0. Of the eight sites that O has, only three were calculated.", "Aligned by the mean electrostatic potential, HSE06's valence-band top lies 0.67 eV below r²SCAN's, and its conduction-band bottom 0.63 eV above r²SCAN's, whose gap is 3.29 eV with the supercell's settings. These values leave out spin–orbit coupling, which hardly changes the ground state's gap. Unless it is said below, a deep level stays put while those edges move, so its depth changes by that edge's shift.", "With r²SCAN, VASP also relaxed the states that are stable or nearly so in a larger supercell, of 192 atoms whose images lie 13.4 Å apart, and corrected them likewise. That changed their energies by −0.01 eV at +1 and +0.01 eV at 0 with the electron trapped. The results include those changes, while the structures, the relaxation that follows a capture and any other state's energy are the first cell's. Counting from the valence-band top, the first cell alone gave (+1/0) at 3.66 eV.", "At the level (+1/0) the electron is localised on a single Ti (one with 7 O neighbours). Its energy is taken from the orbital that it fills, in the distorted cell with that orbital empty, since r²SCAN would spread it out, and moves with the conduction-band bottom from r²SCAN to HSE06. It isn't known whether the defect can turn negative, since no starting structure put a second electron into the first one's distortion.", "At a charge of +1, it has 3 Hf at 2.36 to 2.54 Å and 5 O at 2.60 to 2.81 Å, where O had 3 Hf at 2.01 to 2.14 Å and 5 O at 2.55 to 2.91 Å, and lies 0.5 Å off the site. At a charge of 0 the defect has the localised electron. 87% of its orbital is on one Ti. The Ti's 7 bonds to O, of 1.87 to 2.43 Å, change by between −0.03 and +0.14 Å.", "These energies put the crystal 27 meV per atom above its competing phases of other formulas, which is within the functional's error, so it is taken as level with them, which narrows the chemical potentials' range or fixes them.", "At a charge of 0 the defect can capture a hole from the valence-band top, which frees 3.68 eV. The atoms then move, by 1.4 amu^½ Å in mass-weighted distance, and give 0.77 eV to phonons, so the emission peaks at 2.91 eV. Of that relaxation, 0.27 eV is the correction for the cell's size, mostly for the ions' polarisation beyond it. The motion and its forces are only those within the cell. By the forces that set off that motion, the phonons' mean energy is 75 meV, and so the Huang–Rhys factor is 10. That makes the band 0.57 eV wide at half its height in the cold, and 0.60 eV at 300 K. The two states' parabolas cross 2.8 eV up, which is the classical barrier to capture without light. Any error in HSE06's gap passes into these energies. Stiff modes rule the phonons' mean energy, so the Huang–Rhys factor is a lower bound. The hole is taken from its band's edge, though by this method it first traps itself in this crystal, by 0.32 eV, which would lower the zero-phonon line by as much. In our tests in GaN, this method's emission peaks were 0.15 to 0.9 eV too low.", "At a charge of −1 the extra electrons spread widely from each of the search's usual starting structures that settled in PBEsol, whose conduction band lies too low. A DX centre isn't ruled out.", "The levels on the other sites are only for information, and are from r²SCAN's energies in the first supercell, counted from HSE06's valence-band top. On O2 it costs 0.22 eV more in mid-gap, and has (+1/0) at 3.62 eV. On O1 it costs 0.38 eV more in mid-gap, and has (+1/0) at 3.77 eV.", "By this method an electron also traps itself in the perfect crystal, by 0.73 eV, so no more than the rest of its depth binds it to the defect.", "Cl₂ and O₂ are taken as no richer than at 1000 K and 1 bar, and all else is at 0 K. With the Fermi level less than 0.90 eV above the valence-band top its energy is below zero, so it would form until it had pushed the Fermi level back. The supercell's shape and volume were held, and the strain around this Cl reaches its images, so the formation energies may be too high or too low."]}, "run_times": {"this_property": ["Our DFT code, r²SCAN single point (24 atoms, 40 k-points): 21 s on 4 vCPUs (Intel Xeon 6975P-C).", "Our DFT code, HSE06 single point with band energies (24 atoms, 18 k-points, bands at 7 k-points): 2.8 min on 16 vCPUs (AMD EPYC).", "Our DFT code, r²SCAN single point with band energies (24 atoms, 72 k-points, bands at 4 k-points): 32 s on 4 vCPUs (Intel Xeon 6975P-C).", "Our DFT code, r²SCAN DFPT Γ-point phonons, permittivity and Born charges with their ground state (24 atoms, 40 k-points, further k-points of its own for the field's response): 3.3 min on 16 vCPUs (Intel Xeon).", "pydefect, finite-size charge corrections, 58 runs: 2 to 5 s each on 4 vCPUs, summing to 2.5 min.", "Its runs, timed or not, include those on the perfect crystal, and any on an element, but not those behind its hull of competing phases."]}}